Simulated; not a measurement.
{"formula": "LaMg2Pt4Al", "space_group": "R-3m", "property": "relaxed structure and formation energy", "method": {"name": "r²SCAN", "program": "our DFT code", "known_error": "On alloys and other crystals with few anions or none in our tests, it missed measured formation enthalpies by 0.05 eV per atom and volumes by 1.5% on average. Its competing phases and elements may have used any of our builds. Put on one zero, their energies agreed within 0.13 meV per atom in nine of ten, but about one magnetic run in fifty ended in another state."}, "notes": ["A learned potential took the relaxation's first steps, and DFT finished it. No distortion of lower symmetry was looked for, except any that an order of spins or orbitals brings, so the crystal may be unstable against one.", "The values with spin–orbit coupling rest on a further run, with no atom moved. All the others leave it out. In our tests on six compounds, our DFT code and VASP differed by 0.01 eV per atom on average in the coupling's effect on the formation energy.", "The hull is built from a list of measured and predicted phases of these elements, in the same method. Most of those were relaxed by a learned potential and then loosely by DFT, which in a few left the potential's cell as it was.", "In our tests the cohesive energies of 22 transition metals missed by 0.4 eV per atom on average, and a compound carries its elements' errors in proportion.", "The states at the Fermi level are averaged over about 0.1 eV.", "A label such as Pt1 counts that element's sites, in the structure's order.", "The formation energy is relative to double hcp La, hcp Mg, fcc Pt and fcc Al.", "Our list of phases has no other structure of this formula, so none was compared."], "structure": {"cell": {"a": 4.389, "c": 26.34}, "sites": [["La", "3a", 0, 0, 0], ["Mg", "6c", 0, 0, 0.2382], ["Pt", "6c", 0, 0, 0.1358], ["Pt", "6c", 0, 0, 0.4039], ["Al", "3b", 0, 0, 0.5]], "relaxed_in": "r²SCAN", "before_relaxation": {"source": "a calculated one from the Alexandria database", "space_group": "R-3m", "cell": {"a": 4.431, "c": 26.186}, "sites": [["La", "3a", 0, 0, 0], ["Mg", "6c", 0, 0, 0.2393], ["Pt", "6c", 0, 0, 0.1353], ["Pt", "6c", 0, 0, 0.4027], ["Al", "3b", 0, 0, 0.5]]}}, "values": {"formation_energy_eV_per_atom": -1.003, "energy_above_hull_meV_per_atom": 68, "cohesive_energy_eV_per_atom": 5.21, "band_gap_eV": 0.0, "states_at_fermi_level_per_eV_per_atom": 0.4, "unenhanced_sommerfeld_coefficient_mJ_per_K2_per_mol_of_atoms": 0.95, "density_g_per_cm3": 11.28, "volume_Å3_per_atom": 18.31, "magnetic_order": "none", "formation_energy_with_spin_orbit_eV_per_atom": -0.964, "band_gap_with_spin_orbit_eV": 0.0, "states_at_fermi_level_with_spin_orbit_per_eV_per_atom": 0.49, "dimensions_of_bonding": 3, "is_polar": false, "nearest_neighbours_Å": {"Pt–Al": 2.53, "Mg–Pt": 2.61, "La–Pt": 3.14}, "neighbours": {"La": "8 Pt (6 at 3.14 and 2 at 3.58 Å) and 6 Mg at 3.56 Å", "Mg": "7 Pt (3 at 2.61, 1 at 2.70 and 3 at 2.75 Å), 3 Al at 3.16 Å and 3 La at 3.56 Å", "Pt1": "3 Al at 2.66 Å, 4 Mg (1 at 2.70 and 3 at 2.75 Å), 6 Pt (3 at 3.01 and 3 at 3.06 Å) and 1 La at 3.58 Å", "Pt2": "1 Al at 2.53 Å, 3 Mg at 2.61 Å, 3 Pt at 3.06 Å and 3 La at 3.14 Å", "Al": "8 Pt (2 at 2.53 and 6 at 2.66 Å) [cube]"}, "lowest_mixture_of_other_formulas": [{"formula": "Mg5Pt6Al", "space_group": "Immm", "share_of_atoms": 0.6, "formation_energy_eV_per_atom": -0.958, "structure_is_from": "Alexandria"}, {"formula": "LaPt2Al", "space_group": "Pnma", "share_of_atoms": 0.3, "formation_energy_eV_per_atom": -1.23, "structure_is_from": "OQMD"}, {"formula": "LaPt", "space_group": "Cmcm", "share_of_atoms": 0.1, "formation_energy_eV_per_atom": -1.273, "structure_is_from": "the Materials Project"}], "energy_above_that_mixture_meV_per_atom": 68}, "notes_on_the_results": {"notes": ["No lower state came from starting with parallel spins."]}, "run_times": {"relaxation_and_ground_state": ["The learned potential PET-MAD, first guess at the structure, which DFT may not use (8 atoms): 10 s on 4 vCPUs (Intel Xeon).", "Our DFT code, r²SCAN single point, 5 runs (8 atoms): from 6 s (64 k-points, spin-polarised) to 11 s (722 k-points) on 4 vCPUs (AMD EPYC), summing to 41 s.", "Our DFT code, r²SCAN relaxation (8 atoms, 338 k-points, 6 steps): 10 s on 16 vCPUs (Intel Xeon).", "Our DFT code, r²SCAN single point with band energies (8 atoms, 392 k-points, bands at 156 k-points): 10 s on 16 vCPUs (Intel Xeon).", "Our DFT code, r²SCAN single point with density of states (8 atoms, 196 k-points, 1,568-point k-mesh for the density of states): 9 s on 4 vCPUs (AMD EPYC).", "Our DFT code, r²SCAN+SOC single point with density of states (8 atoms, 196 k-points, 1,568-point k-mesh for the density of states): 51 s on 16 vCPUs (AMD EPYC).", "Together these used 23 vCPU-minutes."]}}